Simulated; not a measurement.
{"film": "amorphous In₂O₃", "defect": "one H in an oxygen vacancy", "method": "Plane-wave PAW DFT in VASP 6.6.1, with the potentials In_d, Ga_d_GW, Zn, O and H, at 450 eV, in a periodic amorphous cell of about 72 metal atoms, made self-consistent at the one k-point (¼, ¼, ¼). Each run begins with a rough one in PBEsol, which in a charged cell gives a BRMIX warning, as it starts from neutral atoms. Every run is a single point at a structure that r²SCAN relaxed in our DFT code, in a cell that a learned potential had quenched. A defect's structure is a minimum from a search about one site. It needn't be the lowest there, nor its charge the stable one. The cell has one defect for about 100 O, and a uniform background cancels any charge. Its O are matched to the perfect film's by the least movement, which also names any vacant site, and a distance from the defect is from the nearest of that site and its H. r²SCAN and LAK are meta-GGAs, and HSE06 is a screened hybrid. A hyperfine coupling, as ESR or ENDOR sees it, is between the cell's one unpaired electron and a nucleus, with the atoms at rest, scalar relativity and no spin–orbit coupling. It has an isotropic (Fermi contact) part and a dipolar one, and its principal values include both. The core's polarisation is included for O, and left out for the metals. The nuclear g-factors are 5.586 for ¹H, −0.758 for ¹⁷O, 1.231 for ¹¹⁵In, 1.344 for ⁶⁹Ga and 0.350 for ⁶⁷Zn, from PySCF's table. An atom's spin is that within its own sphere, so the atoms' spins add up to less than one, and H's small sphere holds only about 37% of a neutral H atom's. The spread is the share of the atoms over which the spin lies, by the participation ratio of their spins' sizes. The pattern's standard deviation is that in field of all the ESR lines together, resolved splittings included, from the couplings of all the cell's In, Ga and H, taken as those isotopes, over all directions, at a g of 2 and in a much greater field. It isn't one line's width, and where one nucleus gives most of it, ESR may see separate lines. In, Ga and Zn count as bonded to O within 2.65, 2.35 and 2.5 Å, and to H within 2.45, 2.2 and 2.25, and H to O within 1.3.", "film's_making": "The film is modelled by 7 cubic, periodic and stoichiometric cells of 180 atoms, with no surface and no hydrogen of their own. A learned potential cooled each from a melt, at 30 K/ps from 1,900 to 700 K, at no pressure. Most compositions were cooled more slowly, but those like this one then tend to crystallise. 5 more of this film's cells were dropped for beginning to crystallise. r²SCAN relaxed the cells to zero pressure, though a cube keeps a shear stress of about 1 GPa, and aged them: it put a vacancy (neutral, and +2) or a proton at each O, or a hydride beside each metal atom, relaxed, undid that and relaxed again, and kept any form that was over 0.04 eV lower with no O–O or metal–metal bond. A wider search can still find lower ones. A sputtered or ALD film isn't made so, and its structure may differ.", "known_errors": "Such a form is almost never the stable one, and many sites have none. Of about 2,100, 99% lay over the mean of the two neighbouring charges in HSE06, and a neutral H atom by 1.7 to 3.2 eV. In eight small radicals in r²SCAN, each element's largest principal values were on average within 3% of those of PySCF with all electrons. In another, whose spin lies in a p orbital of O, r²SCAN's isotropic part there was 50% too large, and HSE06's 4%. At a Zn with spin in its d shell, the core's term that is left out can exceed the isotropic coupling. In six defects' cells in r²SCAN, four k-points moved the largest isotropic coupling by at most 3%, though in three the gap closed, so a larger cell, which wasn't tried, might not hold the electron so. LAK's and HSE06's values are at r²SCAN's structure, and would differ at their own. No second code has repeated a film.", "lab_check": "Against the largest principal values at ten nuclei, of interstitial Zn in ZnSe, H in CaF₂, muonium in MgO and the radicals ZnH, GaO and InO, HSE06's median miss was 5%, with eight within 30%, which passes our bars of 15% and three quarters. r²SCAN's was 5%, and LAK's 6%. But the only Ga and In among them, in GaO and InO, were 46 and 68% too small in HSE06, 30 and 44% in r²SCAN, and 10 and 12% in LAK. We found no measured coupling of a vacancy, or in a film.", "series": "Hyperfine couplings: single H atoms in oxygen vacancies in amorphous In₂O₃", "cell": {"name": "cell 3, site 165", "atoms_with_no_defect": "In72 O108", "side_Å": 13.46, "film's_density_g/cm³": 6.77}, "charge": "0", "hydrogen_is": "H on metal", "metals_about_the_vacant_site_in_the_perfect_film": "In3", "atoms_within_4_Å_of_the_defect_or_described_below,_by_their_numbers_in_this_cell,_xyz_in_Å": "the vacant site: -0.16 0.18 -0.36; H 179: 0.00 0.00 0.00; In 43: 0.90 0.88 1.28; In 18: -2.05 -1.12 -1.24; In 71: -1.44 2.28 -0.50; O 158: 1.92 -0.18 -2.23; O 131: -2.14 -1.73 0.76; O 150: -0.65 0.79 2.82; O 146: -2.76 1.28 0.77; O 103: 2.46 1.83 0.20; O 159: -0.06 2.87 1.16; O 138: 0.25 2.97 -1.64; In 57: 0.95 -1.90 -2.62; O 135: 2.15 -0.54 2.43; In 8: -2.62 -0.24 2.28; O 98: 1.73 -2.92 -0.78; O 118: -2.23 2.05 -2.58; O 89: -1.03 -2.77 -2.26; In 59: -0.88 -3.16 1.63; In 0: 2.67 -2.35 1.00; O 141: 0.04 -0.63 -4.11; In 70: 3.58 0.69 -1.32; In 67: -1.73 0.52 -3.95; In 33: 1.40 3.82 -0.08; In 50: -0.11 -4.65 -1.72", "about_this_form": ["In r²SCAN this form's highest filled level lies over the conduction edge or within 0.3 eV of it, so in a larger cell the band may take its electrons."], "electrons": "one more than O²⁻, OH⁻, H⁻ and H₂ need", "spin's_spread": {"r²SCAN": 0.034, "LAK": 0.031, "HSE06": 0.028}, "atom_with_the_most_spin_in_its_sphere": {"r²SCAN": "In 18", "LAK": "In 18", "HSE06": "In 18"}, "nuclei,_which_are_any_H_and_the_atoms_with_the_most_spin_or_contact_density": [{"nucleus": "¹H of atom 179", "neighbours_(and_how_many_O_each_metal_has)": "In at 1.80 Å (4 O); nearest O at 2.85 and 2.94 Å", "spin_in_s,_p_and_d": {"r²SCAN": "0.009 0.001 0.000", "LAK": "0.008 0.001 0.000", "HSE06": "0.007 0.001 0.000"}, "isotropic_coupling_MHz": {"r²SCAN": 35.1, "LAK": 31.9, "HSE06": 27.8}, "principal_values_MHz": {"r²SCAN": [30.4, 30.8, 44.0], "LAK": [27.0, 27.4, 41.2], "HSE06": [22.8, 23.1, 37.7]}}, {"nucleus": "¹¹⁵In of atom 18", "neighbours": "O at 2.04, 2.09 and 2.19 Å; nearest metal In at 3.19 Å", "from_the_defect_Å": 2.46, "in_the_perfect_film": "O at 2.03, 2.15, 2.17, 2.23, 2.33 and 2.39 Å; nearest metal In at 3.02 Å", "moved_from_there_Å": 2.53, "spin_in_s,_p_and_d": {"r²SCAN": "0.159 0.099 -0.004", "LAK": "0.175 0.111 -0.009", "HSE06": "0.186 0.098 -0.001"}, "isotropic_coupling_MHz": {"r²SCAN": 4996, "LAK": 5388, "HSE06": 5274}, "principal_values_MHz": {"r²SCAN": [4900, 4903, 5185], "LAK": [5280, 5286, 5599], "HSE06": [5172, 5175, 5476]}}, {"nucleus": "¹⁷O of atom 118", "neighbours_(and_how_many_O_each_metal_has)": "In at 2.12 Å (5 O), In at 2.22 Å (5 O), In at 2.24 Å (5 O), In at 2.50 Å (6 O)", "from_the_defect_Å": 3.56, "in_the_perfect_film": "In at 2.11 Å (5 O), In at 2.23 Å (6 O), In at 2.23 Å (6 O), In at 2.36 Å (5 O)", "moved_from_there_Å": 0.6, "spin_in_s,_p_and_d": {"r²SCAN": "0.005 0.048 0.000", "LAK": "0.005 0.053 0.000", "HSE06": "0.005 0.044 0.000"}, "isotropic_coupling_MHz": {"r²SCAN": -42.2, "LAK": -45.1, "HSE06": -43.2}, "principal_values_MHz": {"r²SCAN": [-32.8, -33.2, -60.6], "LAK": [-35.5, -35.9, -63.9], "HSE06": [-33.8, -34.3, -61.4]}}, {"nucleus": "¹⁷O of atom 89", "neighbours_(and_how_many_O_each_metal_has)": "In at 2.16 Å (5 O), In at 2.19 Å (5 O), In at 2.19 Å (3 O), In at 2.29 Å (5 O)", "from_the_defect_Å": 3.61, "in_the_perfect_film": "In at 2.04 Å (4 O), In at 2.09 Å (5 O), In at 2.14 Å (4 O)", "moved_from_there_Å": 0.07, "spin_in_s,_p_and_d": {"r²SCAN": "0.006 0.041 0.000", "LAK": "0.006 0.045 0.000", "HSE06": "0.007 0.042 0.000"}, "isotropic_coupling_MHz": {"r²SCAN": -55.9, "LAK": -56.6, "HSE06": -60.5}, "principal_values_MHz": {"r²SCAN": [-47.9, -48.0, -72.0], "LAK": [-48.4, -48.7, -72.7], "HSE06": [-51.9, -52.1, -77.6]}}, {"nucleus": "¹¹⁵In of atom 43", "neighbours": "O at 2.12, 2.18, 2.21 and 2.21 Å; H at 1.80 Å; nearest metal In at 3.26 Å", "from_the_defect_Å": 1.8, "in_the_perfect_film": "O at 2.09, 2.11, 2.16, 2.19 and 2.19 Å; nearest metal In at 3.11 Å", "moved_from_there_Å": 0.09, "spin_in_s,_p_and_d": {"r²SCAN": "0.014 0.016 0.002", "LAK": "0.015 0.018 0.002", "HSE06": "0.016 0.015 0.002"}, "isotropic_coupling_MHz": {"r²SCAN": 416, "LAK": 412, "HSE06": 426}, "principal_values_MHz": {"r²SCAN": [399, 400, 449], "LAK": [394, 394, 447], "HSE06": [409, 409, 459]}}, {"nucleus": "¹¹⁵In of atom 67", "neighbours": "O at 2.11, 2.12, 2.12, 2.14 and 2.33 Å; nearest metal In at 3.19 Å", "from_the_defect_Å": 3.94, "in_the_perfect_film": "O at 2.06, 2.09, 2.11, 2.14 and 2.32 Å; nearest metal In at 3.26 Å", "moved_from_there_Å": 0.05, "spin_in_s,_p_and_d": {"r²SCAN": "0.002 0.002 0.005", "LAK": "0.000 0.001 0.005", "HSE06": "0.003 0.003 0.005"}, "isotropic_coupling_MHz": {"r²SCAN": 64.3, "LAK": 6.8, "HSE06": 77.8}, "principal_values_MHz": {"r²SCAN": [54.6, 56.0, 82.3], "LAK": [-2.7, -3.6, 26.6], "HSE06": [67.0, 68.1, 98.3]}}, {"nucleus": "¹¹⁵In of atom 50", "neighbours": "O at 2.08, 2.13, 2.16, 2.20 and 2.23 Å; nearest metal In at 3.08 Å", "from_the_defect_Å": 4.96, "in_the_perfect_film": "O at 2.04, 2.05, 2.09 and 2.14 Å; nearest metal In at 3.18 Å", "moved_from_there_Å": 0.11, "spin_in_s,_p_and_d": {"r²SCAN": "0.004 0.002 0.001", "LAK": "0.003 0.002 0.001", "HSE06": "0.004 0.002 0.001"}, "isotropic_coupling_MHz": {"r²SCAN": 107, "LAK": 86, "HSE06": 96}, "principal_values_MHz": {"r²SCAN": [104, 105, 113], "LAK": [82, 83, 92], "HSE06": [92, 93, 102]}}], "ESR_pattern's_standard_deviation_mT": {"whole": {"r²SCAN": 514.9, "LAK": 554.9, "HSE06": 543.4}, "without_the_nucleus_that_adds_most": {"r²SCAN": 46.9, "LAK": 44.4, "HSE06": 47.0}}, "run_times": ["r²SCAN single point with spin, and hyperfine couplings, in VASP (180 atoms): 1,098 s on 16 vCPUs (Intel Xeon).", "LAK single point with spin, and hyperfine couplings, in VASP (180 atoms): 2,686 s on 16 vCPUs (Intel Xeon).", "HSE06 single point with spin, and hyperfine couplings, in VASP (180 atoms): 3,352 s on 32 vCPUs (AMD EPYC)."]}